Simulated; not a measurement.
{"material": "amorphous SiO₂/largely crystalline HfO₂ with an oxide layer of 75% Sn and 25% Mg", "family": "dipole layers between amorphous silica and largely crystalline hafnia", "design": {"dopant": "Sn", "codopant": "Mg", "share": 25}, "added_cations_1e14_per_cm2": {"Mg": 1.81, "Sn": 5.44}, "method": "Learned potentials made this structure. NEP89 quenched the two films, and PET-MAD relaxed them, and then, with every mass set to 25 u, melted the middle of the stack at 5000 K, held it at 3200 K for 4.5 ps, cooled it to 1400 K in 9 ps and then to 100 K, and relaxed it. r²SCAN at 500 eV (PAW, Γ point, dipole correction) then relaxed it for up to 12 steps, towards 0.12 eV/Å. Atoms tagged 0 stayed where the potentials put them, and those tagged 2 moved as one body. The undoped stacks' and crystalline oxides' values were calculated beforehand in the DFT code, with the same PAW files. A threshold shift is the vacuum step of a blank, which is the same stack with a layer of HfO₂, less this stack's.", "check_against_measurements": "This method missed its check: for six elements, differences between mean shifts were 0.32 V off, where 0.25 was allowed and predicting no change gives 0.44. That supports a large change's direction, and not its size. The other quantities are unchecked. No measured shift was compared for Sn.", "limits": "There is no silicon channel, gate metal or fixed charge, and the layer was put at the interface by hand. The potentials have no explicit long-range electrostatics. PET-MAD's energies favour large dipoles more than r²SCAN's do, so it probably exaggerates differences between layers. The slab's free faces can set its gap. The melt's height is fixed by an assumed volume for each oxide, which the added thickness mostly repeats.", "note": "This is one small glass. Its step scatters from glass to glass by 0.6 to 1.2 V, depending on the layer, so only the mean of many is a prediction. A state's shares are as the DFT code divides it among the atoms, and another division would give other shares.", "zero_of_the_shifts": "The blank only adds HfO₂ to HfO₂, which should shift nothing, yet its vacuum step lies 0.26 ± 0.05 V from that of the stack with no layer, for an unknown cause. So the zero of these shifts is unsure by about that much, and those from the blank were mostly more negative than the measured ones. This layer's mean shift is negative from the blank and positive from the stack with no layer, so the calculation doesn't show which way it moves a threshold.", "threshold_shift_of_all_cells_V": {"mean": -0.098, "standard_error": 0.077, "cells": 116, "mean_from_the_stack_with_no_layer": 0.179}, "r2SCAN": {"vacuum_step_hafnia_less_silica_eV": -2.244, "slab_gap_eV": 2.435, "highest_filled_state_shares": {"Si": 0.03, "O": 0.94, "Hf": 0.01, "Sn": 0.01, "Mg": 0.02}, "lowest_empty_state_shares": {"Si": 0.01, "O": 0.57, "Hf": 0.05, "Sn": 0.37, "Mg": 0.01}, "threshold_shift_V": 0.825, "largest_force_left_eV_per_angstrom": 0.085, "dopants": {"Mg": {"effective_coordination_number": 3.96, "oxygen_bond_angstrom": 2.013, "share_of_its_oxygens_on_Si": 0.57, "share_of_its_oxygens_on_Hf": 0.29}, "Sn": {"effective_coordination_number": 4.64, "oxygen_bond_angstrom": 2.033, "share_of_its_oxygens_on_Si": 0.25, "share_of_its_oxygens_on_Hf": 0.62}}, "Si_O_Si_bridges": 43, "oxygens_on_one_Si": 10, "O_O_bonds": 0}, "structure_from_the_learned_potentials": {"cell_angstrom": [10.5, 10.5, 29.0], "elements": "Si O O Si Si Si Si O O Si Si O Si O O O O O O Si O O Si O O O O Si O Si O Si O O O O O O Si O O O Si O Si O Si Si O Si O Si Si O O Si O O O O O O O Si O Si O O O O O O O O O Hf Hf Hf O O O Hf O Hf O Hf O Hf Hf Hf O O O Hf O O Hf Hf O O Hf Hf O O O Hf O O Hf O O Hf O O O O O Hf Hf O O Hf O O Hf O O Hf Hf O O O O O O O O O O O Hf O O O O Sn O O O Sn O Sn O Sn O Mg O O O O Mg Sn O Sn O O", "tags": "0001100000110101011101100110010111110111010011111000110111100100101010101212122222122221221121121121212111221112112121221122122221112112112111221111111111111111111111", "positions_angstrom": [[0.76, 0.581, 5.9], [4.452, 4.374, 8.066], [8.65, 3.185, 6.789], [3.334, 3.503, 12.111], [9.857, 5.221, 10.305], [4.683, 7.5, 6.599], [5.706, 1.906, 5.992], [0.191, 9.733, 6.606], [2.17, 0.05, 5.247], [8.631, 1.666, 6.2], [7.132, 6.318, 10.789], [4.247, 7.071, 10.56], [9.533, 9.768, 7.749], [9.012, 3.335, 15.382], [4.379, 6.017, 5.986], [0.388, 4.485, 11.311], [1.183, 1.844, 6.825], [0.935, 0.473, 11.294], [8.535, 5.606, 11.154], [7.588, 1.388, 12.142], [5.341, 3.475, 5.728], [5.6, 10.023, 9.38], [6.287, 3.964, 12.222], [3.704, 10.429, 7.502], [3.813, 7.754, 7.955], [2.015, 0.122, 13.836], [10.442, 6.661, 9.845], [9.352, 4.511, 7.393], [2.787, 3.875, 6.089], [0.999, 5.237, 12.636], [4.206, 8.718, 5.609], [9.65, 4.898, 15.248], [10.101, 10.072, 9.224], [4.846, 3.315, 12.638], [7.733, 1.571, 13.757], [6.228, 0.555, 11.831], [7.197, 1.58, 5.45], [6.813, 7.559, 11.797], [3.185, 4.394, 9.119], [6.049, 5.153, 11.142], [8.646, 0.603, 7.442], [3.533, 4.015, 10.608], [1.56, 3.396, 7.036], [2.054, 3.38, 8.582], [3.17, 7.301, 9.381], [2.47, 4.61, 12.949], [0.724, 7.645, 10.87], [1.419, 1.115, 12.702], [1.972, 8.235, 9.983], [7.62, 7.162, 7.748], [9.89, 1.242, 5.207], [4.726, 0.668, 8.532], [5.05, 0.123, 10.836], [2.597, 2.108, 12.252], [8.622, 8.436, 7.745], [10.071, 10.268, 10.828], [7.127, 6.786, 9.243], [4.185, 1.277, 9.974], [6.825, 4.483, 13.635], [9.582, 4.357, 8.989], [0.354, 4.46, 6.757], [10.179, 8.753, 11.412], [4.675, 0.869, 5.272], [4.265, 4.461, 6.441], [8.781, 0.579, 11.39], [3.661, 10.243, 5.877], [2.513, 5.857, 9.06], [8.454, 5.859, 7.164], [1.242, 6.796, 12.17], [5.608, 1.663, 7.609], [7.287, 2.868, 11.536], [6.298, 7.531, 6.861], [4.765, 3.306, 18.079], [6.571, 1.596, 23.791], [7.317, 3.649, 18.621], [5.133, 1.595, 22.265], [6.212, 1.618, 18.45], [10.389, 5.09, 22.261], [6.246, 10.344, 21.978], [9.016, 5.089, 23.729], [3.72, 6.85, 21.786], [10.383, 1.594, 22.262], [2.275, 3.623, 17.798], [5.131, 8.596, 22.271], [3.718, 10.348, 21.783], [7.719, 10.343, 23.363], [8.978, 3.335, 21.778], [3.421, 6.844, 19.651], [7.721, 6.842, 23.364], [7.722, 3.34, 23.361], [2.469, 8.774, 16.271], [2.278, 5.069, 19.959], [3.76, 8.6, 23.743], [0.788, 5.123, 18.226], [7.287, 6.594, 18.632], [8.972, 6.845, 21.779], [3.529, 0.001, 19.577], [8.937, 10.259, 19.583], [1.319, 8.595, 23.79], [9.843, 5.121, 19.974], [2.469, 6.845, 23.368], [8.935, 3.145, 19.697], [6.254, 3.343, 21.97], [10.176, 1.478, 20.07], [2.306, 1.708, 19.799], [3.414, 3.406, 19.669], [1.005, 3.342, 21.97], [6.577, 5.091, 23.791], [0.965, 1.554, 18.146], [4.728, 10.114, 15.287], [3.241, 5.846, 15.729], [2.47, 3.342, 23.364], [5.092, 10.341, 18.323], [2.421, 8.772, 19.469], [0.998, 6.844, 21.977], [4.859, 8.504, 20.144], [0.996, 10.346, 21.977], [8.965, 7.044, 19.691], [2.466, 10.346, 23.367], [9.012, 8.594, 23.734], [2.126, 6.679, 18.089], [6.211, 8.539, 18.581], [3.762, 1.595, 23.74], [3.727, 3.341, 21.782], [6.027, 5.108, 18.205], [6.246, 6.845, 21.98], [1.325, 5.092, 23.79], [10.383, 8.595, 22.263], [5.138, 5.092, 22.266], [7.483, 10.179, 17.96], [10.247, 3.221, 18.228], [10.161, 8.627, 20.209], [8.968, 10.345, 21.776], [4.898, 5.147, 20.002], [4.879, 1.688, 20.112], [6.572, 8.594, 23.793], [3.55, 2.339, 15.385], [10.17, 7.113, 18.096], [1.319, 1.598, 23.792], [5.753, 4.785, 16.204], [2.894, 0.471, 15.581], [0.769, 1.329, 16.116], [3.765, 5.093, 23.735], [9.012, 1.589, 23.736], [5.042, 7.276, 14.094], [4.144, 7.633, 15.961], [0.017, 10.18, 18.17], [7.703, 1.46, 19.787], [7.672, 8.668, 19.97], [6.701, 10.262, 15.873], [0.308, 5.065, 16.361], [1.168, 8.491, 17.887], [8.649, 10.268, 15.456], [3.718, 4.026, 16.29], [2.664, 0.486, 17.691], [6.68, 6.059, 14.75], [4.171, 9.618, 11.752], [6.524, 1.723, 16.431], [0.122, 1.873, 13.31], [4.725, 6.948, 18.008], [7.028, 3.149, 15.079], [9.603, 1.448, 14.916], [10.455, 5.085, 13.832], [4.913, 7.869, 12.209], [8.43, 5.888, 15.449], [6.143, 8.298, 16.441]]}, "structure_after_r2SCAN": {"cell_angstrom": [10.5, 10.5, 29.0], "elements": "Si O O Si Si Si Si O O Si Si O Si O O O O O O Si O O Si O O O O Si O Si O Si O O O O O O Si O O O Si O Si O Si Si O Si O Si Si O O Si O O O O O O O Si O Si O O O O O O O O O Hf Hf Hf O O O Hf O Hf O Hf O Hf Hf Hf O O O Hf O O Hf Hf O O Hf Hf O O O Hf O O Hf O O Hf O O O O O Hf Hf O O Hf O O Hf O O Hf Hf O O O O O O O O O O O Hf O O O O Sn O O O Sn O Sn O Sn O Mg O O O O Mg Sn O Sn O O", "tags": "0001100000110101011101100110010111110111010011111000110111100100101010101212122222122221221121121121212111221112112121221122122221112112112111221111111111111111111111", "positions_angstrom": [[0.76, 0.581, 5.9], [4.452, 4.374, 8.066], [8.65, 3.185, 6.789], [3.514, 3.481, 12.079], [9.96, 5.238, 10.264], [4.683, 7.5, 6.599], [5.706, 1.906, 5.992], [0.191, 9.733, 6.606], [2.17, 0.05, 5.247], [8.631, 1.666, 6.2], [7.264, 6.338, 10.777], [4.36, 7.091, 10.534], [9.533, 9.768, 7.749], [9.25, 3.399, 15.334], [4.379, 6.017, 5.986], [0.533, 4.486, 11.213], [1.183, 1.844, 6.825], [1.123, 0.449, 11.217], [8.666, 5.638, 11.153], [7.756, 1.441, 12.05], [5.341, 3.475, 5.728], [5.646, 10.024, 9.344], [6.457, 3.996, 12.128], [3.704, 10.429, 7.502], [3.813, 7.754, 7.955], [2.182, 0.103, 13.772], [10.531, 6.687, 9.813], [9.352, 4.511, 7.393], [2.787, 3.875, 6.089], [1.155, 5.214, 12.542], [4.206, 8.718, 5.609], [9.865, 4.962, 15.163], [10.166, 10.052, 9.2], [5.034, 3.356, 12.607], [7.937, 1.68, 13.654], [6.405, 0.588, 11.747], [7.197, 1.58, 5.45], [6.964, 7.561, 11.814], [3.204, 4.378, 9.12], [6.166, 5.178, 11.066], [8.646, 0.603, 7.442], [3.658, 3.972, 10.571], [1.56, 3.396, 7.036], [2.054, 3.38, 8.582], [3.235, 7.3, 9.391], [2.607, 4.568, 12.898], [0.825, 7.653, 10.85], [1.628, 1.092, 12.615], [2.071, 8.265, 9.995], [7.62, 7.162, 7.748], [9.89, 1.242, 5.207], [4.726, 0.668, 8.532], [5.178, 0.168, 10.803], [2.853, 2.049, 12.228], [8.622, 8.436, 7.745], [10.224, 10.273, 10.791], [7.18, 6.823, 9.254], [4.259, 1.298, 9.982], [7.064, 4.559, 13.495], [9.582, 4.357, 8.989], [0.354, 4.46, 6.757], [10.306, 8.773, 11.422], [4.675, 0.869, 5.272], [4.265, 4.461, 6.441], [8.968, 0.625, 11.355], [3.661, 10.243, 5.877], [2.559, 5.853, 9.137], [8.454, 5.859, 7.164], [1.381, 6.781, 12.117], [5.608, 1.663, 7.609], [7.436, 2.903, 11.415], [6.298, 7.531, 6.861], [5.062, 3.455, 17.911], [6.891, 1.767, 23.618], [7.608, 3.812, 18.482], [5.453, 1.766, 22.092], [6.519, 1.788, 18.299], [10.708, 5.261, 22.088], [6.565, 10.515, 21.806], [9.336, 5.26, 23.556], [4.039, 7.021, 21.613], [10.703, 1.765, 22.089], [2.575, 3.771, 17.638], [5.451, 8.767, 22.098], [4.037, 10.519, 21.61], [8.038, 10.514, 23.19], [9.298, 3.506, 21.605], [3.736, 7.0, 19.498], [8.041, 7.013, 23.191], [8.042, 3.51, 23.188], [2.783, 8.919, 16.172], [2.589, 5.224, 19.8], [4.08, 8.771, 23.57], [1.09, 5.278, 18.056], [7.584, 6.744, 18.493], [9.291, 7.016, 21.606], [3.839, 0.176, 19.406], [9.252, 10.42, 19.41], [1.639, 8.766, 23.617], [10.159, 5.288, 19.803], [2.788, 7.016, 23.195], [9.239, 3.31, 19.53], [6.574, 3.514, 21.797], [10.489, 1.644, 19.898], [2.618, 1.872, 19.646], [3.724, 3.566, 19.509], [1.325, 3.513, 21.797], [6.897, 5.262, 23.618], [1.273, 1.733, 17.977], [5.011, 10.249, 15.145], [3.505, 5.971, 15.63], [2.79, 3.513, 23.192], [5.409, 10.502, 18.176], [2.741, 8.944, 19.31], [1.318, 7.015, 21.804], [5.179, 8.647, 19.977], [1.316, 10.516, 21.804], [9.271, 7.199, 19.52], [2.786, 10.517, 23.194], [9.332, 8.766, 23.561], [2.421, 6.852, 17.956], [6.535, 8.693, 18.426], [4.081, 1.766, 23.567], [4.046, 3.512, 21.609], [6.335, 5.266, 18.018], [6.566, 7.016, 21.807], [1.645, 5.263, 23.618], [10.702, 8.766, 22.09], [5.457, 5.263, 22.094], [7.805, 10.322, 17.793], [10.547, 3.387, 18.074], [10.484, 8.78, 20.031], [9.288, 10.516, 21.604], [5.214, 5.308, 19.824], [5.195, 1.863, 19.949], [6.892, 8.765, 23.62], [3.804, 2.462, 15.229], [10.463, 7.274, 17.914], [1.639, 1.769, 23.619], [6.024, 4.907, 16.035], [3.179, 0.583, 15.427], [1.028, 1.479, 15.978], [4.085, 5.264, 23.562], [9.331, 1.76, 23.563], [5.268, 7.367, 14.014], [4.426, 7.75, 15.853], [0.34, 10.335, 18.016], [8.025, 1.615, 19.609], [7.996, 8.831, 19.807], [6.979, 10.394, 15.729], [0.576, 5.19, 16.208], [1.46, 8.647, 17.755], [8.912, 10.347, 15.27], [4.012, 4.15, 16.119], [2.981, 0.661, 17.53], [6.955, 6.178, 14.545], [4.325, 9.678, 11.764], [6.802, 1.846, 16.288], [0.361, 1.927, 13.185], [5.024, 7.102, 17.844], [7.28, 3.267, 14.953], [9.849, 1.543, 14.789], [10.586, 5.078, 13.711], [5.059, 7.922, 12.132], [8.638, 5.94, 15.391], [6.44, 8.449, 16.299]]}, "run_times": ["melt and quench of 2 cells with the learned potential PET-MAD, 64 runs (166 atoms): 2,126 to 6,181 s each on 4 vCPUs (AMD EPYC, Intel Xeon).", "r²SCAN relaxation, 127 runs (166 atoms): 137 to 1,280 s each on 16 vCPUs (AMD EPYC, Intel Xeon).", "HSE06 single point, 4 runs (166 atoms): 487 to 764 s each on 16 vCPUs (AMD EPYC, Intel Xeon)."]}